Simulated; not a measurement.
{"step": "Mo(CH2CHCH2)Cp(CO)2* → Mo(CH2CHCH2)Cp(CO)* + CO*", "covered_by": "(Cp)*, 3 in the cell, or 1.8 a nm²", "abbreviations": {"Cp": "cyclopentadienyl, C5H5"}, "face": "Mo(321)", "about": "Part of a network of reactions for the thermal atomic layer deposition of Mo on itself. The slab was cut from the crystal at rev-vdW-DF2's lattice (a = 3.149 Å), and is 8.2 Å thick, with its lowest 45% of atoms held. It has narrow (110) terraces, between close-packed steps. In rev-vdW-DF2's tests of this slab with Cl, CO and an adatom, a finer k-mesh than the energies' moved an energy of adsorption by up to 0.02 eV (0.9%), a wider cell (where the site was the same) by 0.010 eV (0.5%), and more held layers by 0.007 eV (0.4%), where the percentages are of those energies' mean size.", "method": "Plane-wave PAW DFT in our DFT code. rev-vdW-DF2 made the structures and vibrations, from starts that learned potentials proposed, and r²SCAN+rVV10, optB88-vdW and RPBE are single points on those structures. optB88-vdW is close kin to rev-vdW-DF2, so their agreement shows little. RPBE has no dispersion, so it binds large fragments too weakly, to the slab and to each other. A star marks what is adsorbed. Energies are electronic, with no zero-point energy unless they say so. PET-MAD ran with D3 dispersion. The slab is Mo99, with its lowest 45 atoms held, in a cell of 1.67 nm² by 25 Å, with a dipole correction. Its k-mesh is 2×2 shifted for structures and 2×2 shifted for energies, which are extrapolated from a Gaussian smearing of 0.2 eV. Each energy had a search for lower electronic states. rev-vdW-DF2's also tested for a magnet, and the other methods have spin only where it found one. In a bond or a structure the slab's atoms are marked (s) and the layer's (l), and z is from the slab's highest atom under the layer alone. Atoms count as bonded within 1.22 times the sum of their covalent radii plus 0.1 Å, and hollows of different stacking aren't told apart. Wavenumbers are with the slab held still, so by the reduced mass the stretch of a bond to one of its atoms is too low, by up to about half where that atom is much the lighter. The layer is held still too, so the stretch of a heavy atom's bond to one of its light atoms can be several times too low. The layer's copies are spectators, and whatever the equation names is added to them. Every structure has that same count, which stay whole on the slab but are arranged anew, and its energy is taken against the layer alone, as its own search arranged it, which needn't be the lowest way. What is added can squeeze the spectators into the rest of a small cell, which can cost more than on a wide face at this coverage. Only a metal atom that is added, bare or in a complex, may bond to spectators, and not if one of its ligands is their like. Any other bond to one counts as another species, and so as another step. Whether such a layer would form, or last at a process's temperature, isn't tested here. Each reactant and product is at its lowest found, in a cell of its own with the whole layer. But Mo(CH2CHCH2)Cp(CO)2* was sought by landing the free molecule, so a lower form may lie behind a barrier. A path may pass through such a form, and the values still count from the given one.", "the_layer_alone_in_rev-vdW-DF2": {"copies_by_their_bonds": {"C to 1 Mo; C to 2 Mo (×4)": 2, "C to 1 Mo (×4); C to 2 Mo": 1}}, "search": "The learned potential PET-MAD began 18 scans and 40 guesses with the bonds half made, tried tops in 64 further arrangements of the spectators, and refined the lowest. A further search put DFT's top on the clean face among the spectators. Another search began from a low pose of Mo(CH2CHCH2)Cp(CO)2* that DFT had relaxed. DFT tried only the lowest few paths, and a lower one may exist. Moves between sites, of the spectators too, are taken to be faster than the step.", "known_errors": ["Against 15 barriers of small molecules on Ru, Rh, Ir and NiAl, derived from measurements (three are those of functionals that match molecular beams, one of them RPBE), the mean absolute error was 0.41 eV (46% of the mean size) in rev-vdW-DF2, 0.50 (55%) in r²SCAN+rVV10, 0.35 (39%) in optB88-vdW and 0.16 (18%) in RPBE. On average rev-vdW-DF2 put the 7 from the gas 0.56 eV (77%) too low, the 5 splittings on the surface 0.29 eV (31%) too low and the 3 recombinations 0.28 eV (22%) too high. In rev-vdW-DF2, 29 differences between them of over 0.2 eV (0.87 on average) were 58% off, and 86% had the right sign. So rev-vdW-DF2 missed our pass mark (0.2 eV and 25%, with differences under 50% off and 85% right in sign). RPBE met it. Trends between faces are barely tested. No measured case had a halogen, a precursor or a large ligand, or was on Mo or a silicide.", "In all 26 whole reactions that were checked against tabulated enthalpies (of metal halides, carbonyls and RuO₄), all four methods put the way from the gaseous precursor to the film too far uphill, by a mean 1.6 to 1.9 eV a molecule (47% to 57% of the mean size). Their spread doesn't show this error, and how it's shared among the steps is unknown.", "That check is of clean faces. Among spectators only two values were checked, water's binding among O on Ru and CO's barrier to burning among O on Rh (with 0.44 of a layer, against the measured 0.5), and the mean absolute error was 0.18 eV (20% of the mean size) in rev-vdW-DF2, 0.33 (37%) in r²SCAN+rVV10, 0.18 (21%) in optB88-vdW and 0.27 (30%) in RPBE. These are too few for a pass.", "A lower arrangement may exist. A fragment that is no step's reactant has seldom had such a start.", "Of 161 random states and tops on covered faces, a search twice as long from another seed found one lower by over 0.1 eV for 29 (18%), by 1.12 eV at most, and only a higher one for 25. It found one for 1 of the 2 that had none.", "In 14 random cases with no spin in the narrower cells, VASP's r²SCAN+rVV10 gave the saddles' heights over their two ends within 0.008 eV of this program's on average (1.0% of their mean size), and 0.04 eV at worst."], "outcome": "The top is a saddle that was converged on DFT's forces, with a negative curvature along its mode. DFT relaxations from its two sides gave the structures before and after it. Those could stop at 0.05 eV/Å, so either may be a shelf and no true minimum.", "top_above_the_reactants_eV": {"covered": {"rev-vdW-DF2": 0.48, "r²SCAN+rVV10": 0.48, "optB88-vdW": 0.45, "RPBE": 0.36, "range": "0.12 eV, 27% of their mean size (0.03 eV without RPBE)"}, "clean": {"rev-vdW-DF2": 0.5, "r²SCAN+rVV10": 0.5, "optB88-vdW": 0.46, "RPBE": 0.37}}, "top_above_the_free_molecule_eV": {"covered": {"rev-vdW-DF2": -4.67, "r²SCAN+rVV10": -5.39, "optB88-vdW": -4.33, "RPBE": -0.82, "range": "4.57 eV, 120% of their mean size (1.06 eV without RPBE)", "signs": "agree"}, "clean": {"rev-vdW-DF2": -5.19, "r²SCAN+rVV10": -5.85, "optB88-vdW": -4.72, "RPBE": -1.98}}, "rise_of_the_top_from_the_clean_face_eV": {"rev-vdW-DF2": 0.52, "r²SCAN+rVV10": 0.46, "optB88-vdW": 0.38, "RPBE": 1.16, "range": "0.78 eV, 124% of their mean size (0.14 eV without RPBE)", "signs": "agree"}, "entrance": "PET-MAD pressed the molecule through the layer onto the slab and lifted it off in several ways, and DFT relaxed only the highest point of the lowest one or two, with the height of its centre held and springs that keep its bonds from stretching far, which can raise it. A point whose layer then moved by over 0.8 Å is passed over, so the easiest way in may be lower. It lay 4.6 Å from the slab, and at -0.32 eV against the free molecule in rev-vdW-DF2. So no clear barrier over the gas was seen, but the potential may hide one further in. The layer moved by up to 0.6 Å in that relaxation, so a point further in may lie higher.", "rates": {"about": "By transition-state theory, at kT/h over the highest in free energy of the top and the two sides, with no tunnelling, diffusion or count of equivalent paths. Where two fragments meet, a constant is per site, and is to be multiplied by both coverages. The adsorbate's atoms vibrate harmonically on a rigid slab, with imaginary modes and those under 50 cm⁻¹ raised to that, which understates the entropy of what is loosely bound. They leave out the layer's own vibrations and the entropy of its arrangements. The products apart have no energy here, so no rise to them is counted.", "°C": [200, 300, 400], "forward": {"rev-vdW-DF2_zero_point_change_to_the_top_eV": -0.01, "rev-vdW-DF2_prefactor_over_the_top_at_300_°C_per_s": "1.8e+13", "log10_rate_constant_per_s": {"rev-vdW-DF2": [8.2, 9.1, 9.8], "r²SCAN+rVV10": [8.2, 9.1, 9.8], "optB88-vdW": [8.6, 9.4, 10.0], "RPBE": [9.5, 10.2, 10.7], "range": [1.3, 1.1, 0.9], "range_without_RPBE": [0.4, 0.3, 0.2]}}, "from_the_gas": {"about": "Of an ideal gas that is trapped at every collision, and then either leaves or takes this step, on 15 sites a nm². It assumes a free way to where the path begins, which may be a ready hole in the layer, so the real chance may be orders of magnitude lower.", "collisions_per_site_and_s_at_10_Pa": [5000.0, 4600.0, 4200.0], "log10_chance_per_collision_if_the_way_in_is_free": {"rev-vdW-DF2": [0.0, 0.0, 0.0], "r²SCAN+rVV10": [0.0, 0.0, 0.0], "optB88-vdW": [0.0, 0.0, 0.0], "RPBE": [0.0, 0.0, -0.5], "range": [0.0, 0.0, 0.5], "range_without_RPBE": [0.0, 0.0, 0.0]}}}, "in_rev-vdW-DF2": {"apart": {"Mo(CH2CHCH2)Cp(CO)2*": "Mo to 6 Mo; C to 3 Mo (×3); H to 1 Mo (×3); C to 1 Mo (×6); C to 2 Mo; O to 1 Mo (×2)"}, "along_the_path": {"before": {"eV_against_the_top_on_the_structures_mesh": -0.48, "parting_Mo1–C20_Å": 2.21, "bonded": "Mo to 6 Mo; C to 3 Mo (×3); H to 1 Mo (×3); C to 1 Mo (×6); C to 2 Mo; O to 1 Mo (×2)"}, "top": {"eV_against_the_top_on_the_structures_mesh": 0.0, "parting_Mo1–C20_Å": 3.23, "bonded": "Mo to 6 Mo; C to 3 Mo (×2); H to 1 Mo (×3); C to 1 Mo (×6); C to 2 Mo; C to 4 Mo; O to 1 Mo (×2)"}, "after": {"eV_against_the_top_on_the_structures_mesh": -0.17, "parting_Mo1–C20_Å": 3.65, "bonded": "Mo to 6 Mo; C to 3 Mo (×2); H to 1 Mo (×3); C to 1 Mo (×6); C to 2 Mo; C to 4 Mo; O to 1 Mo (×2)"}}, "at_the_top": {"bonds_to_the_slab_Å": {"Mo1–Mo(s)": [2.51, 2.7, 2.85, 3.0, 3.04, 3.07], "C2–Mo(s)": [2.24, 2.24, 2.36], "H3–Mo(s)": [2.04], "H4–Mo(s)": [1.92], "C5–Mo(s)": [2.56], "C7–Mo(s)": [2.44], "H9–Mo(s)": [2.03], "C10–Mo(s)": [2.46], "C12–Mo(s)": [2.41], "C14–Mo(s)": [2.31], "C16–Mo(s)": [2.25], "C18–Mo(s)": [2.35, 2.7], "C20–Mo(s)": [2.01, 2.23, 2.52, 2.58], "O21–Mo(s)": [2.46], "C22–Mo(s)": [2.18, 2.34, 2.59], "O23–Mo(s)": [2.2]}, "own_bonds_Å": {"C2–H4": 1.22, "Mo1–C5": 2.36, "C2–C5": 1.48, "Mo1–C7": 2.2, "C5–C7": 1.45, "C7–H9": 1.16, "C10–C12": 1.42, "C12–C14": 1.43, "Mo1–C16": 2.63, "C14–C16": 1.45, "C10–C18": 1.43, "C16–C18": 1.45, "C20–O21": 1.25, "Mo1–C22": 2.06, "C22–O23": 1.29}, "bader_charge_e": -3.2, "bader_charges_e": {"Mo1": 0.67, "C2": -0.53, "C5": -0.16, "C7": -0.36, "C10": -0.14, "C12": -0.12, "C14": -0.16, "C16": -0.23, "C18": -0.21, "C20": 0.1, "O21": -1.14, "C22": 0.02, "O23": -1.14}, "work_function_eV": {"the_layer_alone": 3.62, "with_it": 3.53}, "wavenumbers_cm-1": "117i 95 124 137 141 152 159 172 181 214 218 241 271 296 305 306 331 336 356 381 387 412 446 447 487 551 562 580 650 696 742 752 756 778 795 846 861 864 936 960 990 1030 1042 1054 1064 1077 1097 1162 1181 1219 1252 1285 1306 1337 1366 1381 1386 1420 1425 1623 2271 2551 2878 2994 3030 3094 3105 3127 3148", "to_the_nearest_spectators_Å": ["H19–H(l) 1.96", "O23–H(l) 2.35", "H9–C(l) 2.48"], "structure_Å": "Mo1 0.00 0.00 0.62; C2 -3.15 -1.11 0.34; H3 -4.18 -1.15 0.82; H4 -2.95 -2.31 0.23; C5 -2.14 -0.69 1.34; H6 -2.50 -0.04 2.15; C7 -1.08 -1.61 1.66; H8 -0.74 -1.59 2.71; H9 -1.39 -2.70 1.40; C10 3.90 -2.07 2.01; H11 4.98 -2.23 1.95; C12 2.93 -3.11 2.13; H13 3.14 -4.17 2.17; C14 1.64 -2.51 2.28; H15 0.76 -3.07 2.58; C16 1.80 -1.07 2.21; H17 1.11 -0.31 2.62; C18 3.22 -0.81 2.03; H19 3.64 0.19 2.13; C20 2.79 1.54 0.06; O21 2.92 2.21 1.11; C22 -0.96 1.79 0.97; O23 -1.80 2.39 1.73; Mo(s) 2.10 0.53 -1.54; Mo(s) -0.24 -0.90 -1.70; Mo(s) 0.02 2.20 -0.94; Mo(s) -2.36 0.61 -0.86; Mo(s) -0.10 -2.94 -0.14; Mo(s) 2.29 -1.88 0.16; Mo(s) -2.66 -2.26 -1.66; Mo(s) -4.84 -0.58 -1.02; Mo(s) 4.60 -0.28 -0.22; Mo(s) 4.55 1.87 -1.71; Mo(s) 2.42 3.50 -0.93; Mo(s) -2.00 3.60 -0.09; H(l) 5.51 -0.04 2.69; H(l) 0.11 3.45 2.61; C(l) -2.13 -4.98 2.00"}}, "doubts": ["Some of these results are doubtful; see the notes after them."], "notes_on_the_results": {"doubts": ["Mo(CH2CHCH2)Cp(CO)2* has a ring that lies on the surface, and holds its Mo by only one carbon, so it's well on the way to splitting.", "On PET-MAD 8 of 56 starts of Mo(CH2CHCH2)Cp(CO)2* broke up, so it may split where it reaches the slab, as most of those starts put it in a ready hole in the layer. Its state is only the lowest that stayed whole.", "Mo(CH2CHCH2)Cp(CO)2* on the clean face has a ring that lies on the slab, and holds its Mo by only one carbon, so it's well on the way to splitting.", "In rev-vdW-DF2 1 of 5 starts of Mo(CH2CHCH2)Cp(CO)2* on the clean face didn't stay as they were. The lowest of those became MoCp(CO)2* + CH2CHCH2*, 0.60 eV above the given state, which may be short-lived."]}, "run_times": ["a search for a fragment's layers with the learned potential PET-MAD (189 atoms): 6,942 s on 16 vCPUs (AMD EPYC).", "anneals by molecular dynamics, and relaxations with a learned potential, and not DFT (129 atoms): 123 s on one shared H100.", "relaxations with a learned potential, and not DFT (129 atoms): 3 s on one shared H100.", "rev-vdW-DF2 relaxation of a slab in our DFT code, 4 runs (129 atoms): 356 to 793 s each on 16 vCPUs (AMD EPYC).", "rev-vdW-DF2 single point on a slab in our DFT code, with a search for lower electronic states, 4 runs (129 to 152 atoms): 120 to 771 s each on 16 vCPUs (AMD EPYC, Intel Xeon).", "a search for a fragment's poses with the learned potential PET-MAD (122 atoms): 4,320 s on 16 vCPUs (Intel Xeon).", "a search for a step's saddles with the learned potential PET-MAD, 4 runs (122 to 152 atoms): 998 to 3,895 s each on 16 vCPUs (AMD EPYC, Intel Xeon).", "a search for a fragment's poses among spectators with the learned potential PET-MAD (152 atoms): 1,880 s on 16 vCPUs (Intel Xeon).", "rev-vdW-DF2 search for a saddle and its ends in our DFT code, with the learned potential PET-MAD choosing the steps, 2 runs (152 atoms): 1,202 to 4,524 s each on 16 vCPUs (AMD EPYC, Intel Xeon).", "r²SCAN+rVV10 single point on a slab in our DFT code, with a search for lower electronic states, 2 runs (129 to 152 atoms): 280 to 578 s each on 16 vCPUs (AMD EPYC).", "optB88-vdW single point on a slab in our DFT code, with a search for lower electronic states, 2 runs (129 to 152 atoms): 64 to 158 s each on 16 vCPUs (AMD EPYC, Intel Xeon).", "RPBE single point on a slab in our DFT code, with a search for lower electronic states, 2 runs (129 to 152 atoms): 90 to 177 s each on 16 vCPUs (Intel Xeon).", "rev-vdW-DF2 force constants of an adsorbate by finite differences in our DFT code, 4 runs (152 atoms): 1,443 to 4,226 s each on 16 vCPUs (AMD EPYC, Intel Xeon)."]}